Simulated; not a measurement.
{"formula": "Hf3Cr2Ga6", "space_group": "Pmmn", "property": "relaxed structure and formation energy", "method": {"name": "r²SCAN", "program": "dft", "known_error": "On magnetic metals in our tests, it missed measured formation enthalpies by 0.08 eV per atom and volumes by 2% on average. Its competing phases and elements may have used one too. Put on one zero, their energies agreed within 0.13 meV per atom in nine of ten, but about one magnetic run in fifty ended in another state."}, "notes": ["A learned potential took the relaxation's first steps, and DFT finished it. No distortion of lower symmetry was looked for, except any that an order of spins or orbitals brings, so the crystal may be unstable against one.", "The values with spin–orbit coupling rest on a further run, with no atom moved and the spins started along c. All the others leave it out.", "The hull is built from a list of measured and predicted phases of these elements, in the same method. Most of those were relaxed by a learned potential and then loosely by DFT, which in a few left the potential's cell as it was.", "In our tests the cohesive energies of 22 transition metals missed by 0.4 eV per atom on average, and a compound carries its elements' errors in proportion.", "The states at the Fermi level are averaged over about 0.1 eV.", "A label such as Hf1 counts that element's sites, in the structure's order.", "Our list of phases has no other structure of this formula, so none was compared.", "r²SCAN puts the magnetic metals Cr, Fe and Co too low in energy beside many of their compounds, so one that has been made can seem unstable, most of all where that element is among its competing phases. In our tests, the formation energies of CoSb, Co₂P, Zr₂Co, HfCo₂, FeGe, FeSi and Cr₃Si lay about 0.1 to 0.2 eV per atom above measured ones, but those of Pt's alloys with Cr or Fe (CrPt₃, FePt, FePt₃ and Fe₃Pt) lay about as far below.", "r²SCAN can give a metal moments that are too large, or that the real one lacks, and can choose the wrong order."], "structure": {"origin_choice": 2, "cell": {"a": 5.373, "b": 8.762, "c": 7.786}, "sites": [["Hf", "2a", 0.25, 0.25, 0.2341], ["Hf", "4e", 0.25, 0.5319, 0.6417], ["Cr", "4c", 0, 0, 0], ["Ga", "2a", 0.25, 0.25, 0.8726], ["Ga", "2b", 0.25, 0.75, 0.9167], ["Ga", "4e", 0.25, 0.558, 0.2728], ["Ga", "4f", 0.0092, 0.25, 0.551]], "relaxed_in": "r²SCAN", "before_relaxation": {"source": "a calculated one from the Materials Project", "space_group": "Pmmn", "origin_choice": 2, "cell": {"a": 5.317, "b": 8.74, "c": 7.726}, "sites": [["Hf", "2a", 0.25, 0.25, 0.2144], ["Hf", "4e", 0.25, 0.5299, 0.6555], ["Cr", "4c", 0, 0, 0], ["Ga", "2a", 0.25, 0.25, 0.8658], ["Ga", "2b", 0.25, 0.75, 0.9374], ["Ga", "4e", 0.25, 0.5625, 0.2668], ["Ga", "4f", 0.0104, 0.25, 0.539]]}}, "values": {"formation_energy_eV_per_atom": -0.416, "energy_above_hull_meV_per_atom": 0, "cohesive_energy_eV_per_atom": 4.33, "band_gap_eV": 0.0, "states_at_fermi_level_per_eV_per_atom": 0.49, "unenhanced_sommerfeld_coefficient_mJ_per_K2_per_mol_of_atoms": 1.15, "density_g_per_cm3": 9.58, "volume_Å3_per_atom": 16.66, "magnetic_order": "antiferromagnetic", "kind_of_order_is_decided_in_this_method": true, "net_moment_μB_per_formula_unit": 0.0, "formation_energy_with_spin_orbit_eV_per_atom": -0.416, "band_gap_with_spin_orbit_eV": 0.0, "states_at_fermi_level_with_spin_orbit_per_eV_per_atom": 0.49, "dimensions_of_bonding": 3, "is_polar": false, "nearest_neighbours_Å": {"Cr–Ga": 2.56, "Ga–Ga": 2.58, "Hf–Ga": 2.72}, "neighbours": {"Hf1": "7 Ga at 2.72 to 2.93 Å, 4 Cr at 3.15 Å and 4 Hf at 3.44 Å", "Hf2": "9 Ga at 2.80 to 3.05 Å, 2 Cr at 3.11 Å and 4 Hf (2 at 3.44 and 2 at 3.52 Å)", "Cr": "6 Ga (2 at 2.56, 2 at 2.65 and 2 at 2.75 Å), 2 Cr at 2.69 Å and 4 Hf (2 at 3.11 and 2 at 3.15 Å) [distorted icosahedron]", "Ga1": "4 Cr at 2.75 Å, 3 Hf (1 at 2.81 and 2 at 3.05 Å) and 4 Ga (2 at 2.82 and 2 at 3.15 Å)", "Ga2": "4 Cr at 2.65 Å, 4 Hf (2 at 2.87 and 2 at 2.93 Å) and 4 Ga (2 at 3.15 and 2 at 3.24 Å) [distorted icosahedron]", "Ga3": "2 Cr at 2.56 Å, 3 Ga (2 at 2.58 and 1 at 3.24 Å) and 4 Hf (1 at 2.72 and 3 at 2.88 Å)", "Ga4": "5 Ga at 2.58 to 2.82 Å and 5 Hf (1 at 2.79, 2 at 2.80 and 2 at 2.88 Å)"}, "lowest_mixture_of_other_formulas": [{"formula": "Hf2Ga3", "space_group": "Fdd2", "share_of_atoms": 0.682, "formation_energy_eV_per_atom": -0.561, "structure_is_from": "the Materials Project"}, {"formula": "CrGa", "space_group": "P4/mmm", "share_of_atoms": 0.273, "formation_energy_eV_per_atom": -0.126, "structure_is_by_analogy": true}, {"formula": "Cr", "share_of_atoms": 0.045}], "energy_above_that_mixture_meV_per_atom": 0}, "notes_on_the_results": {"notes": ["The formation energy is relative to hcp Hf, antiferromagnetic bcc Cr and α-Ga."]}, "run_times": {"relaxation_and_ground_state": ["The learned potential PET-OMat, first guess at the structure, which DFT may not use (22 atoms): 7 s on 4 vCPUs (Intel Xeon).", "r²SCAN single point (22 atoms, 24 k-points, spin-polarised): 49 s on 4 vCPUs (AMD EPYC).", "r²SCAN single point, 42 runs: from 19 s (22 atoms, 144 k-points, light settings) to 3.3 min (44 atoms, 80 k-points, spin-polarised, light settings) on 16 vCPUs, summing to 46 min.", "r²SCAN relaxation, 7 runs (spin-polarised): from 52 s (22 atoms, 90 k-points, 6 steps) to 4.8 min (44 atoms, 64 k-points, 6 steps) on 16 vCPUs (AMD EPYC), summing to 13 min.", "r²SCAN single point (22 atoms, 144 k-points, spin-polarised, light settings): 1.8 min on 16 vCPUs (AMD EPYC).", "r²SCAN single point with band energies (22 atoms, 240 k-points, bands at 201 k-points, spin-polarised): 2.6 min on 16 vCPUs (AMD EPYC).", "r²SCAN single point with density of states (22 atoms, 54 k-points, 432-point k-mesh for the density of states, spin-polarised): 51 s on 16 vCPUs (AMD EPYC).", "r²SCAN+SOC single point with density of states (22 atoms, 54 k-points, 432-point k-mesh for the density of states): 18 min on 16 vCPUs (AMD EPYC).", "Together these used 22 vCPU-hours."]}}